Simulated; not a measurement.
{"formula": "Si3PH9", "space_group": "P2_1/c", "property": "spin–orbit splittings at the band edges", "method": {"name": "r²SCAN with spin–orbit coupling", "program": "dft", "known_error": "In our tests on 11 semiconductors with no atom heavier than tellurium, r²SCAN's split-off energies were typically 5% under the measured ones (in Carrier and Wei, arXiv:cond-mat/0403409), while its gaps are usually too narrow, and its spin splittings have had only one test against measurement (Sakano et al., arXiv:1205.3005)."}, "notes": ["The bands, and so the gap, were made self-consistent with spin–orbit coupling, with no atom moved.", "The crystal has an inversion, which with time reversal keeps every level twofold, so no band's spins are split.", "Coordinates of k are in the reciprocal axes of the conventional cell.", "The remaining notes are on the crystal's structure and ground state.", "In a crystal of molecules, the gap in r²SCAN+rVV10 was typically 35 to 45% narrower than by G₀W₀ in our tests."], "structure": {"cell": {"a": 5.958, "b": 12.574, "c": 9.425, "beta": 93.57}, "sites": [["Si", "4e", 0.1026, 0.1142, 0.3361], ["Si", "4e", 0.2934, 0.7189, 0.3808], ["Si", "4e", 0.3038, 0.0437, 0.8014], ["P", "4e", 0.2761, 0.6131, 0.1874], ["H", "4e", 0.143, 0.0529, 0.9154], ["H", "4e", 0.1543, 0.6768, 0.4937], ["H", "4e", 0.1746, 0.2138, 0.4098], ["H", "4e", 0.1823, 0.0207, 0.4215], ["H", "4e", 0.1999, 0.11, 0.1947], ["H", "4e", 0.2067, 0.6752, 0.8335], ["H", "4e", 0.2567, 0.1294, 0.6953], ["H", "4e", 0.4631, 0.556, 0.6352], ["H", "4e", 0.469, 0.2275, 0.0642]], "relaxed_in": "r²SCAN+rVV10", "starting_structure": "a calculated one from the Materials Project"}, "values": {"r²SCAN_gap_without_the_coupling_eV": 4.45, "r²SCAN_gap_with_the_coupling_eV": 4.45, "valence_top_at": "near k = (0.5, 0, −0.08)", "conduction_bottom_at": "near k = (0, 0.17, 0)", "valence_spin_splitting_meV": 0, "valence_spin_splitting_coefficient_α_eV_Å": 0, "conduction_spin_splitting_meV": 0, "conduction_spin_splitting_coefficient_α_eV_Å": 0}, "ground_state": {"method": "r²SCAN+rVV10", "program": "dft", "energy_above_hull_meV_per_atom": 8, "magnetic_order": "none"}, "notes_on_the_results": {"notes": ["Without the coupling, neither edge is a threefold level that lies clear of the other bands, so no split-off energy is given."]}, "run_times": {"this_property": ["r²SCAN single point, 2 runs (52 atoms): 7 s (20 k-points) and 12 s (60 k-points) on 16 vCPUs (AMD EPYC).", "r²SCAN single point with band energies, 3 runs (52 atoms, 20 k-points): from 8 s (bands at 10 k-points) to 18 s (bands at 64 k-points) on 16 vCPUs (AMD EPYC), summing to 38 s.", "r²SCAN+SOC single point with band energies (52 atoms, 20 k-points, with a search for the band edges over many further k-points): 30 s on 16 vCPUs (AMD EPYC).", "Together these used 23 vCPU-minutes."]}}